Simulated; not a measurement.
{"what": "the Ga 2p, In 3d, Zn 2p and O 1s XPS lines at a defect", "defect": "a vacancy of O", "place": "2.0 Å into the amorphous InGaZn₄O₇ from interface 2, amorphous InGaZn₄O₇ over amorphous HfO₂", "stack": "amorphous HfO₂ on amorphous InGaZn₄O₇", "series": ["XPS lines: the O vacancy in a stack of amorphous HfO₂ on amorphous InGaZn₄O₇, by its depth at interface 2, amorphous InGaZn₄O₇ over amorphous HfO₂"], "model": "The clean cell has 263 atoms and is 11.0 × 11.0 Å in the plane. It repeats 14 Å of amorphous InGaZn₄O₇ and 12 Å of amorphous HfO₂, with no vacuum. The periodic stack has 14 Å of amorphous InGaZn₄O₇ and 12 Å of amorphous HfO₂, with two abrupt interfaces and no hydrogen. Both glasses were melted and quenched together, with walls to keep their cations from mixing, on the learned potential NEP89, and then annealed on the learned potential PET-MAD, while a restraint kept the layers from polarising along the normal. This one was chosen from 10 that r²SCAN relaxed, by their energies, gaps, built-in fields and odd coordinations. r²SCAN aged it by keeping whichever of 560 local disturbances lowered it, and relaxed its atoms and its period at a fixed area. It is one model of many possible local structures.", "method": "XPS binding energies by ΔSCF in VASP 6.6.1, with plane waves to 420 eV and PAW potentials, in the screened hybrid HSE06, the meta-GGA r²SCAN and the GGA PBEsol, each self-consistent. A binding energy is the total energy with one core electron taken from one atom, less the ground state's, with the atoms held. The valence electrons relax about the hole. The hole is spherical and has no spin, and the other core electrons are frozen, so there are no multiplets, spin–orbit splittings, satellites or widths. The structures were relaxed beforehand in our DFT code's HSE06. The runs have the one k-point (¼, ¼, ¼). The electron leaves the cell, and the hole's periodic images are removed by this study's own solution of Komsa and Pasquarello's model, with the layers' calculated optical permittivities. That leaves a lone hole at its nearest interface, with the thick layer on each side going on for ever, and with any layer of under 8.5 Å between them as it is. No layer has free carriers. The defect has the lowest form that a search found near its site, from starts that were built by rule or proposed by learned potentials. It's named as it was built, and its bonds show what it became. Only a few of the added and near atoms have a hole. Most near ones were picked for a bond to an added atom or for the largest change of their potential in our DFT code, so they aren't typical. Each charge has the spin that a search for lower electronic states found in our DFT code, and keeps it with the hole. Of the charges that stayed at the defect, those given are up to three that HSE06 has lowest as the Fermi level crosses the upper half of the gap of amorphous InGaZn₄O₇, with the one at its top, and the neutral one of a bare O vacancy. None under −4 was tried, and those over +4 only for some impurities and added protons. The defect's own images are removed by that model too, with static permittivities, and its cell is lined up with the clean stack at the far atoms. The PAW files are Ga_d, Hf_sv_GW, In_d, O and Zn. VASP's warning from BRMIX comes once, as a charged cell's run starts from neutral atoms' densities, and is harmless there. Where mixing didn't settle, a run went on by direct minimisation, and any error from FEXCP is that first try's.", "known_errors": "Against measurements, this study's HSE06 values (r²SCAN's at metals) were off on average by 0.32 eV (28.4%) in 55 shifts of atoms at interfaces or defects (with the right sign in 50 of the 51 of 0.3 eV or more), 0.33 eV (12.1%) in 16 shifts between layers (with the right sign in 16 of the 16 of 0.3 eV or more) and 0.42 eV (42% of a typical shift of 1 eV) in 38 lines counted from another element's or from a metal's Fermi level. Our marks are 25% with nine right signs in ten for each of the first two groups, and 0.5 eV for the third. By those, the first misses. Without GeO₂'s values, whose miss led us to change Ge's PAW file, the first group was 0.29 eV (26.6%) off, and the first misses. 49 more measured values have no calculated one. A measured peak's assignment to a bonding is itself often inferred, and some were measured on another shell, as Ga's and Ge's 3d. Of the shifts in the first two groups, Ga's 6 were 0.39 eV (55%) off, too small; In's 2 were 0.20 eV (41%) off, too small; O's 12 were 0.50 eV (32.1%) off. As a test of the frozen core, HSE06's shifts between gas molecules were set against all-electron ΔSCF in PySCF: Ga 2p was, on average over 2 shifts, 0.08 eV (5%) too large; In 3d was, in one shift, within 0.01 eV (1%); Zn 2p was, on average over 2 shifts, 0.07 eV (5%) too small; O 1s was, on average over 15 shifts, 0.02 eV (1%) off. In r²SCAN, a cell of twice the area moved six shifts in three clean stacks by up to 0.04 eV (4% of a shift of 1 eV), and a 4 × 4 mesh of k-points by up to 0.01. A shift between two layers includes this model's interface dipole. Its error can only be judged from the band offsets, which have the functional's own error too. Over this study's defects the size checks average 0.02, 0.03 and 0.07 eV at charges 0, ±1 and ±2 (about 9, 3 and 6% of the initial-state changes), though far-reaching forms have none. At ±3 and ±4, where few have one, the correction for the defect's images averages 0.4 eV (25%). No higher charge has one, so those are the least sure. ", "notes": ["With the defect in charge +2, a neighbouring O has moved into the vacant site; Zn45 lies 1.7 Å from its own site in the clean stack; O215 lies 2.2 Å from its own site in the clean stack; 19 bonds beyond the defect's own atoms have formed or broken, so the changes include a rearrangement of the stack.", "With the defect in charge 0, Zn45 lies 2.2 Å from its own site in the clean stack; 8 bonds beyond the defect's own atoms have formed or broken, so the changes include a rearrangement of the stack."], "conventions": "A shift is positive where the binding energy is higher, and counts from a layer's mean line in the clean stack: Ga 2p, In 3d, Zn 2p and O 1s from that of the amorphous InGaZn₄O₇ and O 1s from that of the amorphous HfO₂. A mean line is that of the layer's regular inner atoms, with their mean initial state and the mean screening of up to three of them. A shift's initial-state part is that of the core's Kohn–Sham level in the ground state, and its final-state part is the rest, which comes from how the hole is screened. Where both layers have an element, each atom's shift counts from the layer in which it lies. No shift between the two layers is given, since this model's interface dipole is probably far from a real stack's. Each binding energy is calculated as a difference from the same line in a gas, and put on an absolute scale by the measured Zn 2p₃/₂ at 1029.1 eV in Zn (as given in J. Chem. Phys., 68, 696, 1978) and O 1s at 539.9 eV in H₂O (as given in Huang, J. Chem. Theory Comput., 20, 7990, 2024). A shift uses no measured value. The valence edge of amorphous InGaZn₄O₇ is its bulk's, at the layer's middle in the clean stack, in each functional's own bands, and a crystal's includes spin–orbit coupling. Its distance from this cell's last filled level is our DFT code's, with r²SCAN's for PBEsol. A measurement from the Fermi level is higher by that level's height over the edge. An IAO charge is an atom's charge in our DFT code's intrinsic atomic orbitals, in HSE06, without the hole. Atoms keep their numbers in the clean stack. A depth counts from the plane that divides two layers, which an interface's own atoms can lie on either side of. Interface 1 is amorphous InGaZn₄O₇ under amorphous HfO₂. Interface 2 is amorphous InGaZn₄O₇ over amorphous HfO₂. Added atoms follow the last. A change is an atom's binding energy with the defect, less its own in the clean stack. Places in Å count from the defect's centre, with z across the layers.", "mean_lines_of_the_clean_stack": [{"line": "In 3d", "layer": "amorphous InGaZn₄O₇", "inner_atoms": 8, "of_which_a_hole_counts_in_the_mean": 3, "shift_eV": "the zero", "In 3d binding energy from the valence edge of amorphous InGaZn₄O₇, less that of gaseous InCl₃ from the vacuum, eV": {"HSE06": -11.06, "r²SCAN": -10.29, "PBEsol": -10.1}, "standard_deviation_of_their_initial_state_shifts_in_PBEsol_eV": 0.2, "slope_of_the_layer's_initial_state_shifts_along_z_in_PBEsol_eV_per_nm": -0.12, "part of the line that is screening by the other layers, in the continuum model, eV": -0.01}, {"line": "Ga 2p", "layer": "amorphous InGaZn₄O₇", "inner_atoms": 8, "of_which_a_hole_counts_in_the_mean": 3, "shift_eV": "the zero", "Ga 2p binding energy from the valence edge of amorphous InGaZn₄O₇, less that of gaseous GaCl₃ from the vacuum, eV": {"HSE06": -11.08, "r²SCAN": -10.32, "PBEsol": -10.09}, "standard_deviation_of_their_initial_state_shifts_in_PBEsol_eV": 0.18, "slope_of_the_layer's_initial_state_shifts_along_z_in_PBEsol_eV_per_nm": -0.12, "part of the line that is screening by the other layers, in the continuum model, eV": -0.01}, {"line": "Zn 2p", "layer": "amorphous InGaZn₄O₇", "inner_atoms": 20, "of_which_a_hole_counts_in_the_mean": 3, "shift_eV": "the zero", "Zn 2p₃/₂ binding energy from the valence edge of amorphous InGaZn₄O₇, eV": {"HSE06": 1019.28, "r²SCAN": 1019.96, "PBEsol": 1020.03}, "standard_deviation_of_their_initial_state_shifts_in_PBEsol_eV": 0.21, "slope_of_the_layer's_initial_state_shifts_along_z_in_PBEsol_eV_per_nm": -0.12, "part of the line that is screening by the other layers, in the continuum model, eV": -0.01}, {"line": "O 1s", "layer": "amorphous InGaZn₄O₇", "inner_atoms": 44, "of_which_a_hole_counts_in_the_mean": 3, "shift_eV": "the zero", "O 1s binding energy from the valence edge of amorphous InGaZn₄O₇, eV": {"HSE06": 527.89, "r²SCAN": 528.72, "PBEsol": 529.04}, "standard_deviation_of_their_initial_state_shifts_in_PBEsol_eV": 0.29, "slope_of_the_layer's_initial_state_shifts_along_z_in_PBEsol_eV_per_nm": -0.12, "part of the line that is screening by the other layers, in the continuum model, eV": -0.01}, {"line": "O 1s", "layer": "amorphous HfO₂", "inner_atoms": 39, "of_which_a_hole_counts_in_the_mean": 3, "shift_eV": "the zero", "standard_deviation_of_their_initial_state_shifts_in_PBEsol_eV": 0.27, "slope_of_the_layer's_initial_state_shifts_along_z_in_PBEsol_eV_per_nm": 0.15, "part of the line that is screening by the other layers, in the continuum model, eV": 0.01}], "the_same_atoms_in_the_clean_stack": [{"atom": "Ga2", "place": "2.8 Å into the amorphous InGaZn₄O₇ from interface 2", "bonds_angstrom": {"O121": 1.808, "O126": 1.814, "O249": 1.897, "O215": 1.919}, "iao_charge": 1.0, "Ga 2p shift, eV": {"HSE06": -0.28, "r²SCAN": -0.28, "PBEsol": -0.23}, "parts_of_PBEsol's_shift_eV": {"initial_state": -0.23, "final_state": 0.0}}, {"atom": "In17", "place": "0.8 Å into the amorphous InGaZn₄O₇ from interface 2", "bonds_angstrom": {"O105": 2.065, "O202": 2.076, "O189": 2.096, "O249": 2.192, "O242": 2.233}, "iao_charge": 1.13, "In 3d shift, eV": {"HSE06": -0.05, "r²SCAN": -0.02, "PBEsol": 0.04}, "parts_of_PBEsol's_shift_eV": {"initial_state": 0.01, "final_state": 0.03}}, {"atom": "Zn45", "place": "1.0 Å into the amorphous InGaZn₄O₇ from interface 2", "bonds_angstrom": {"O198": 1.94, "O257": 1.945, "O242": 2.022, "O249": 2.064}, "iao_charge": 1.5, "Zn 2p shift, eV": {"HSE06": -0.13, "r²SCAN": -0.1, "PBEsol": -0.05}, "parts_of_PBEsol's_shift_eV": {"initial_state": -0.04, "final_state": -0.01}}, {"atom": "O255", "place": "1.5 Å into the amorphous HfO₂ from interface 2", "bonds_angstrom": {"Hf151": 1.936, "Zn54": 2.086, "Hf147": 2.124}, "bond_angles_degrees": [89, 96, 149], "iao_charge": -0.86, "O 1s shift, eV": {"HSE06": -0.76, "r²SCAN": -0.72, "PBEsol": -0.69}, "parts_of_PBEsol's_shift_eV": {"initial_state": -0.69, "final_state": 0.0}}, {"atom": "O215", "place": "4.5 Å into the amorphous InGaZn₄O₇ from interface 2", "bonds_angstrom": {"Ga2": 1.919, "Zn65": 1.959, "Zn63": 2.027, "Zn23": 2.169}, "iao_charge": -1.18, "O 1s shift, eV": {"HSE06": 0.36, "r²SCAN": 0.36, "PBEsol": 0.36}, "parts_of_PBEsol's_shift_eV": {"initial_state": 0.27, "final_state": 0.09}}], "with_the_defect": [{"charge": "+2", "net_spin_moment_mu_B": 0, "Fermi levels at which our DFT code's HSE06 has it lowest of the charges that stayed at the defect, in eV over the valence edge of amorphous InGaZn₄O₇ where that layer comes nearest, in a gap of 2.47 eV": [0.0, 2.47], "place": "2.0 Å into the amorphous InGaZn₄O₇ from interface 2", "new_bonds_angstrom": {"Ga3–O67": 2.11, "In17–O231": 2.26, "Zn45–O108": 2.03, "Zn45–O255": 1.93, "Zn55–O121": 2.01, "Zn59–O122": 2.3, "Zn60–O74": 1.96, "Zn65–O198": 1.91, "Zn65–O257": 2.07, "O82–Hf152": 2.76, "O94–Hf153": 2.77, "Hf171–O202": 2.31}, "broken_bonds_angstrom": {"Zn27–O121": 3.52, "Zn41–O257": 2.81, "Zn45–O198": 3.62, "Zn54–O255": 2.59, "Zn55–O130": 3.34, "Zn60–O223": 3.28, "Zn63–O215": 4.75, "Zn65–O74": 4.33, "Zn65–O221": 3.35, "O119–Hf171": 3.2, "Hf147–O229": 3.02}, "atoms_with_a_hole": [{"atom": "Ga2", "which": "1.8 Å from the defect's centre", "place": "2.7 Å into the amorphous InGaZn₄O₇ from interface 2", "bonds_angstrom": {"O121": 1.757, "O126": 1.757, "O215": 1.798}, "bond_angles_degrees": [113, 114, 133], "iao_charge": 1.05, "Ga 2p shift, eV": {"HSE06": 0.71, "r²SCAN": 0.61, "PBEsol": 0.57}, "parts_of_PBEsol's_shift_eV": {"initial_state": 0.66, "final_state": -0.09}, "change_eV": {"HSE06": 0.99, "r²SCAN": 0.89, "PBEsol": 0.8}, "parts_of_PBEsol's_change_eV": {"initial_state": 0.89, "final_state": -0.09}}, {"atom": "In17", "which": "3.1 Å from the defect's centre", "place": "0.5 Å into the amorphous InGaZn₄O₇ from interface 2", "bonds_angstrom": {"O189": 2.043, "O105": 2.094, "O202": 2.106, "O231": 2.257, "O242": 2.318}, "iao_charge": 1.14, "In 3d shift, eV": {"HSE06": 0.58, "r²SCAN": 0.55, "PBEsol": 0.53}, "parts_of_PBEsol's_shift_eV": {"initial_state": 0.58, "final_state": -0.05}, "change_eV": {"HSE06": 0.63, "r²SCAN": 0.57, "PBEsol": 0.5}, "parts_of_PBEsol's_change_eV": {"initial_state": 0.56, "final_state": -0.06}}, {"atom": "Zn45", "which": "2.7 Å from the defect's centre", "place": "0.3 Å into the amorphous HfO₂ from interface 2", "bonds_angstrom": {"O255": 1.93, "O257": 1.963, "O242": 2.029, "O108": 2.034}, "iao_charge": 1.51, "Zn 2p shift, eV": {"HSE06": 0.3, "r²SCAN": 0.31, "PBEsol": 0.29}, "parts_of_PBEsol's_shift_eV": {"initial_state": 0.37, "final_state": -0.08}, "change_eV": {"HSE06": 0.42, "r²SCAN": 0.41, "PBEsol": 0.33}, "parts_of_PBEsol's_change_eV": {"initial_state": 0.41, "final_state": -0.08}}, {"atom": "O255", "which": "3.5 Å from the defect's centre", "place": "1.2 Å into the amorphous HfO₂ from interface 2", "bonds_angstrom": {"Zn45": 1.93, "Hf151": 1.996, "Hf147": 2.16}, "bond_angles_degrees": [100, 110, 132], "iao_charge": -0.94, "O 1s shift, eV": {"HSE06": 0.5, "r²SCAN": 0.48, "PBEsol": 0.42}, "parts_of_PBEsol's_shift_eV": {"initial_state": 0.43, "final_state": -0.01}, "change_eV": {"HSE06": 1.26, "r²SCAN": 1.19, "PBEsol": 1.12}, "parts_of_PBEsol's_change_eV": {"initial_state": 1.12, "final_state": 0.0}}, {"atom": "O215", "which": "0.8 Å from the defect's centre", "place": "2.6 Å into the amorphous InGaZn₄O₇ from interface 2", "bonds_angstrom": {"Ga2": 1.798, "Zn23": 1.912, "Zn65": 1.999}, "bond_angles_degrees": [101, 112, 143], "iao_charge": -1.12, "O 1s shift, eV": {"HSE06": 0.71, "r²SCAN": 0.68, "PBEsol": 0.61}, "parts_of_PBEsol's_shift_eV": {"initial_state": 0.35, "final_state": 0.26}, "change_eV": {"HSE06": 0.35, "r²SCAN": 0.31, "PBEsol": 0.25}, "parts_of_PBEsol's_change_eV": {"initial_state": 0.09, "final_state": 0.16}}], "near_atoms_angstrom": {"O215": [-0.21, -0.57, 0.57], "Ga2": [-1.55, 0.62, 0.66], "Zn23": [1.32, -0.02, 1.58], "Zn65": [0.2, -2.51, 0.3], "O121": [-1.06, 2.21, 1.2], "Zn45": [-0.72, -1.31, -2.29], "O242": [1.13, -0.52, -2.59], "O189": [2.88, 0.16, 0.37], "In17": [2.57, 0.93, -1.5], "O126": [-3.12, -0.09, 0.27], "Zn55": [0.82, 2.88, 0.94], "O105": [1.6, 2.65, -0.8], "O257": [-1.22, -2.84, -1.17], "O198": [1.98, -2.73, -0.34], "O107": [1.8, 1.78, 2.31], "O255": [-1.36, 0.26, -3.22], "O221": [1.66, -1.28, 3.05]}, "PBEsol's initial-state changes of the near atoms' lines, with no hole, eV": {"O215 1s": 0.09, "Ga2 2p": 0.89, "Zn23 2p": 0.24, "Zn65 2p": -0.44, "O121 1s": 0.58, "Zn45 2p": 0.41, "O242 1s": 0.43, "O189 1s": 0.43, "In17 3d": 0.56, "O126 1s": 0.54, "Zn55 2p": 0.09, "O105 1s": 0.44, "O257 1s": 0.26, "O198 1s": 0.27, "O107 1s": 0.3, "O255 1s": 1.12, "O221 1s": -0.38}}, {"charge": "0", "net_spin_moment_mu_B": 0, "Fermi levels at which our DFT code's HSE06 has it lowest of the charges that stayed at the defect, in eV over the valence edge of amorphous InGaZn₄O₇ where that layer comes nearest, in a gap of 2.47 eV": "none", "place": "2.0 Å into the amorphous InGaZn₄O₇ from interface 2", "new_bonds_angstrom": {"Ga2–Zn45": 2.4, "In17–O231": 2.18, "Zn30–O263": 2.29, "Zn45–O255": 1.97, "Hf171–O202": 2.28, "Hf179–O198": 2.05, "Hf181–O237": 2.33}, "broken_bonds_angstrom": {"Zn45–O198": 3.87, "Zn45–O257": 3.38, "O119–Hf171": 3.09, "Hf164–O233": 2.86, "Hf179–O237": 3.11, "Hf181–O251": 2.87}, "atoms_with_a_hole": [{"atom": "Ga2", "which": "2.0 Å from the defect's centre", "place": "2.6 Å into the amorphous InGaZn₄O₇ from interface 2", "bonds_angstrom": {"O121": 1.825, "O126": 1.875, "O215": 1.96, "Zn45": 2.399}, "iao_charge": 0.33, "Ga 2p shift, eV": {"HSE06": -0.8, "r²SCAN": -0.74, "PBEsol": -0.62}, "parts_of_PBEsol's_shift_eV": {"initial_state": -0.11, "final_state": -0.51}, "change_eV": {"HSE06": -0.52, "r²SCAN": -0.46, "PBEsol": -0.39}, "parts_of_PBEsol's_change_eV": {"initial_state": 0.12, "final_state": -0.51}}, {"atom": "In17", "which": "3.3 Å from the defect's centre", "place": "0.6 Å into the amorphous InGaZn₄O₇ from interface 2", "bonds_angstrom": {"O105": 2.066, "O189": 2.091, "O202": 2.136, "O231": 2.183, "O242": 2.255}, "iao_charge": 1.1, "In 3d shift, eV": {"HSE06": 0.3, "r²SCAN": 0.29, "PBEsol": 0.31}, "parts_of_PBEsol's_shift_eV": {"initial_state": 0.36, "final_state": -0.05}, "change_eV": {"HSE06": 0.35, "r²SCAN": 0.32, "PBEsol": 0.28}, "parts_of_PBEsol's_change_eV": {"initial_state": 0.34, "final_state": -0.06}}, {"atom": "Zn45", "which": "1.6 Å from the defect's centre", "place": "0.6 Å into the amorphous InGaZn₄O₇ from interface 2", "bonds_angstrom": {"O242": 1.947, "O255": 1.969, "Ga2": 2.399}, "bond_angles_degrees": [88, 125, 145], "iao_charge": 1.23, "Zn 2p shift, eV": {"HSE06": 0.1, "r²SCAN": 0.17, "PBEsol": 0.21}, "parts_of_PBEsol's_shift_eV": {"initial_state": 0.83, "final_state": -0.62}, "change_eV": {"HSE06": 0.23, "r²SCAN": 0.27, "PBEsol": 0.26}, "parts_of_PBEsol's_change_eV": {"initial_state": 0.87, "final_state": -0.61}}, {"atom": "O255", "which": "3.5 Å from the defect's centre", "place": "1.2 Å into the amorphous HfO₂ from interface 2", "bonds_angstrom": {"Zn45": 1.969, "Hf151": 2.002, "Hf147": 2.18}, "bond_angles_degrees": [94, 129, 137], "iao_charge": -0.99, "O 1s shift, eV": {"HSE06": 0.05, "r²SCAN": 0.07, "PBEsol": 0.08}, "parts_of_PBEsol's_shift_eV": {"initial_state": 0.22, "final_state": -0.14}, "change_eV": {"HSE06": 0.81, "r²SCAN": 0.78, "PBEsol": 0.77}, "parts_of_PBEsol's_change_eV": {"initial_state": 0.91, "final_state": -0.14}}, {"atom": "O215", "which": "2.4 Å from the defect's centre", "place": "4.3 Å into the amorphous InGaZn₄O₇ from interface 2", "bonds_angstrom": {"Ga2": 1.96, "Zn65": 1.977, "Zn23": 1.979, "Zn63": 2.147}, "iao_charge": -1.17, "O 1s shift, eV": {"HSE06": 0.54, "r²SCAN": 0.54, "PBEsol": 0.57}, "parts_of_PBEsol's_shift_eV": {"initial_state": 0.67, "final_state": -0.1}, "change_eV": {"HSE06": 0.17, "r²SCAN": 0.18, "PBEsol": 0.21}, "parts_of_PBEsol's_change_eV": {"initial_state": 0.4, "final_state": -0.19}}], "near_atoms_angstrom": {"Zn45": [-0.61, 0.13, -1.44], "Ga2": [-1.75, 0.7, 0.59], "Zn23": [1.09, 0.35, 1.62], "O215": [-0.78, 0.24, 2.24], "O242": [1.12, -0.22, -2.25], "O189": [2.67, 0.27, 0.46], "Zn65": [-0.66, -1.7, 2.63], "In17": [2.68, 1.18, -1.42], "O105": [1.62, 2.81, -0.71], "O121": [-2.14, 2.48, 0.69], "O126": [-3.37, -0.23, 0.61], "O198": [2.08, -2.59, -0.88], "O255": [-1.33, 0.39, -3.26], "In18": [-2.9, -2.05, -0.38], "O221": [1.42, -1.29, 3.04], "O107": [1.86, 1.98, 2.37], "O257": [-1.34, -3.16, -1.2]}, "PBEsol's initial-state changes of the near atoms' lines, with no hole, eV": {"Zn45 2p": 0.87, "Ga2 2p": 0.12, "Zn23 2p": 0.57, "O215 1s": 0.4, "O242 1s": 0.31, "O189 1s": 0.45, "Zn65 2p": 0.02, "In17 3d": 0.34, "O105 1s": 0.19, "O121 1s": -0.13, "O126 1s": 0.06, "O198 1s": 0.09, "O255 1s": 0.91, "In18 3d": 0.11, "O221 1s": -0.06, "O107 1s": 0.03, "O257 1s": -0.83}}], "agreement_of_the_functionals_on_the_changes": {"margin": 0.1, "all methods": {"on_each_atom's_sign": {"agree": 10, "disagree": 0}, "on_each_pair's_order": {"agree": 35, "disagree": 0, "too_close_to_tell": 10}}, "r²SCAN against HSE06": {"on_each_atom's_sign": {"agree": 10, "disagree": 0}, "on_each_pair's_order": {"agree": 39, "disagree": 0, "too_close_to_tell": 6}, "mean_difference": -0.023, "mean_absolute_difference_as_percent_of_the_mean_size": 7.9, "mean_absolute_difference_in_changes_between_atoms_as_percent_of_their_mean_size": 10.4}, "PBEsol against HSE06": {"on_each_atom's_sign": {"agree": 10, "disagree": 0}, "on_each_pair's_order": {"agree": 35, "disagree": 0, "too_close_to_tell": 10}, "mean_difference": -0.056, "mean_absolute_difference_as_percent_of_the_mean_size": 16.8, "mean_absolute_difference_in_changes_between_atoms_as_percent_of_their_mean_size": 20.1}}, "median minutes for one hole on 32 CPUs, with each functional starting from the last one's orbitals": {"PBEsol": 8.2, "r²SCAN": 7.8, "HSE06": 83.3}, "run_times": ["single points of the ground state in VASP, in PBEsol, then r²SCAN, then HSE06, 3 runs (262 to 263 atoms): 6,777 to 12,406 s each on 32 vCPUs (AMD EPYC, Intel Xeon).", "single points with a core hole in VASP, in PBEsol, then r²SCAN, then HSE06, 30 runs (262 to 263 atoms): 3,992 to 8,488 s each on 32 vCPUs (AMD EPYC, Intel Xeon)."]}